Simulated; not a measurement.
{"formula": "Ta2N3", "space_group": "Pnma", "property": "dilute substitutional solute", "of": {"solute": "O", "on_the_site_of": "N"}, "method": {"name": "r²SCAN supercell, relaxed in a fixed cell and corrected for its strain", "program": "dft", "known_error": "In pure non-magnetic metals, plain r²SCAN missed 22 measured heats of solution by 0.13 eV on average and up to 0.5, 32 changes of volume by 0.6 Å³ and up to 3.8, with transition metals' the worst, and 18 bindings with a vacancy by 0.07 eV and up to 0.2, and all three heats at saturation were 0.3 to 0.7 eV too high; no compound was checked."}, "notes": ["One atom of O took the place of one of N in a supercell of 80 atoms that repeats every 10.1 Å, and the atoms were relaxed in the fixed cell. Each of three unlike sites was calculated.", "An element's sites are numbered in the order in which the structure lists them.", "The values leave out spin–orbit coupling."], "caution": "Some of these results are doubtful; see the notes after them.", "values": {"replaces": "N", "site": ["N", "4c", 0.2802, 0.25, 0.1998], "heat_of_solution_from_its_element_eV": -3.84, "chemical_potential_of_the_replaced_atom_for_that_heat_from_its_element_eV": -1.02, "heat_of_solution_at_saturation_eV": -0.02, "change_of_volume_Å3_per_solute_atom": 0.5}, "structure": {"cell": {"a": 8.19, "b": 2.981, "c": 8.148}, "sites": [["Ta", "4c", 0.021, 0.25, 0.1869], ["Ta", "4c", 0.1938, 0.25, 0.5051], ["N", "4c", 0.121, 0.25, 0.9515], ["N", "4c", 0.2802, 0.25, 0.1998], ["N", "4c", 0.4535, 0.25, 0.8747]], "relaxed_in": "r²SCAN", "starting_structure": "a calculated one from the Materials Cloud three-dimensional crystals database, as copied in the data set Massive Atomic Diversity"}, "ground_state": {"method": "r²SCAN", "program": "dft", "energy_above_hull_meV_per_atom": 55, "magnetic_order": "none"}, "notes_on_the_results": {"notes": ["Another defect let the crystal relax to a form that is 3 meV per atom lower, so the crystal may be unstable, though in a metal so small a gain may come from the sampling of k-points.", "Its heat of solution on N2 is −3.84 eV, counted from O₂ molecules, so dissolving it gives off heat. By these energies the host lies above a mixture of other phases, and so can't grow in equilibrium. The conditions that those would set stand in for its growth, with a chemical potential, counted from the element at 0 K, of −1.02 eV for N. Those conditions are richer in its gas than 1 bar at 1000 K, so that limit isn't kept here. The heat would be −3.30 eV on N3 and −3.26 eV on N1. At saturation the heat on N2 is −0.02 eV, with chemical potentials, counted from the elements at 0 K, of −3.82 eV for O and −1.02 eV for N, in equilibrium with solid TaN from the Materials Project, solid Ta₃N₅ from the Materials Project and solid TaON from the Materials Project. With little or no cost even then, it may dissolve far beyond the dilute limit, or form a compound that isn't listed. The other elements' sites weren't calculated, and may be cheaper. The host lies 55 meV per atom above its competing phases of other formulas, and is taken as level with them for the chemical potentials, which is a convention: setting them by the host and some of those phases could move a heat by many times that much.", "With the O on N2, relaxing moves the nearest atoms: 4 Ta by 0.06 Å outwards on average; 1 N by 0.02 Å inwards. The O ends 0.18 Å off the site, and as nearest neighbours has 4 Ta at 2.16 to 2.27 Å and 1 N at 2.31 Å. By the cell's stress and the host's bulk modulus, each atom of O would swell the crystal by 0.5 Å³, or 5% of a mean atom's volume. The solute is set against the supercell relaxed without it, which lies 0.15 eV under the undistorted crystal. This state has no moments, and no run started with one on the solute.", "On N3 the O would change the volume by +0.6 Å³, and has 5 Ta at 2.19 to 2.32 Å. On N1 it would change the volume by +0.5 Å³, and has 5 Ta at 2.14 to 2.24 Å and 1 N at 2.45 Å.", "No site between the atoms was calculated. Each cell was relaxed again after the O had been pushed 0.3 Å off its place, so that no symmetry could hold it. That gained no more than 0.02 eV. A lower form may still have been missed. Zero-point motion and the entropy of vibrations are left out."]}, "run_times": {"this_property": ["Choice of a supercell: 3 s on 16 vCPUs (AMD EPYC).", "r²SCAN single point (20 atoms, 768 k-points): 20 s on 16 vCPUs (AMD EPYC).", "r²SCAN single point, 2 runs (20 atoms, 768 k-points): 88 to 94 s each on 4 vCPUs (Intel Xeon).", "r²SCAN single point, 7 runs (80 atoms): from 58 s (3×3×3 k-mesh, spin-polarised) to 5.0 min (192 k-points) on 16 vCPUs, summing to 19 min.", "r²SCAN single point, 2 runs (80 atoms): 6 s (3×3×3 k-mesh, spin-polarised) and 9 s (192 k-points) on one H100 GPU.", "r²SCAN relaxation in a fixed cell, 5 runs (80 atoms, 3×3×3 k-mesh): from 71 s to 2.6 min (both of those: 8 steps) on 16 vCPUs, summing to 8.3 min.", "r²SCAN relaxation in a fixed cell, 4 runs (80 atoms, 3×3×3 k-mesh): from 5 s (6 steps) to 7 s (11 steps) on one H100 GPU, summing to 25 s.", "Together these used 7.5 vCPU-hours and 39 s of an H100.", "Its runs, timed or not, include those on the perfect crystal, but not any shared ones behind its elements' energies and its competing phases."]}}